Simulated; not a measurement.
{"formula": "Mg14FeAlO16", "space_group": "Pmmm", "property": "magnetic ground state among collinear orders", "method": {"name": "r²SCAN+U (U = 2.5 eV on Fe)", "program": "dft", "known_error": "On oxides and halides with a U in our tests, it told rightly whether a magnet has a net moment or is an antiferromagnet in 158 of 184, missed measured ordered moments by 0.3 μB on average, and gave an order to 10 of 11 that really have none. Its competing phases and elements may have used any of our builds. Put on one zero, their energies agreed within 0.13 meV per atom in nine of ten, but about one magnetic run in fifty ended in another state."}, "notes": ["The moments are spins alone, and a site's is that within a sphere whose radius is about 0.4 of its atom's shortest bond.", "In our tests on oxides, the gap in r²SCAN with a U missed measured ones by 0.5 eV on average, and was about as often too wide as too narrow."], "caution": "Some of these results are doubtful; see the notes after them.", "values": {"magnetic_order": "antiferromagnetic", "kind_of_order_is_decided_in_this_method": true, "net_moment_μB_per_formula_unit": 0.0, "site_moments_μB": {"Fe": [2.6, -2.6]}, "list_of_orders": [{"order": "the ground state's order (spins opposed in all of the Fe–Fe pairs at 4.19 Å, none at 8.40 Å and all at 8.45 Å)", "energy_meV_per_magnetic_atom": -7.1}, {"order": "spins opposed in all of the Fe–Fe pairs at 4.19 Å, all at 8.40 Å and all at 8.45 Å", "energy_meV_per_magnetic_atom": -7.1}, {"order": "spins opposed in all of the Fe–Fe pairs at 4.19 Å, all at 8.40 Å and none at 8.45 Å", "energy_meV_per_magnetic_atom": -7.1}, {"order": "spins opposed in all of the Fe–Fe pairs at 4.19 Å, none at 8.40 Å and none at 8.45 Å", "energy_meV_per_magnetic_atom": -7.1}, {"order": "parallel spins", "energy_meV_per_magnetic_atom": 0}]}, "structure": {"cell": {"a": 4.194, "b": 8.402, "c": 8.45}, "sites": [["Mg", "1a", 0, 0, 0], ["Mg", "1c", 0, 0, 0.5], ["Mg", "2o", 0.5, 0.2514, 0], ["Mg", "2p", 0.5, 0.2504, 0.5], ["Mg", "2s", 0.5, 0, 0.2485], ["Mg", "2t", 0.5, 0.5, 0.2441], ["Mg", "4u", 0, 0.2525, 0.2453], ["Fe", "1e", 0, 0.5, 0], ["Al", "1g", 0, 0.5, 0.5], ["O", "1b", 0.5, 0, 0], ["O", "1d", 0.5, 0, 0.5], ["O", "1f", 0.5, 0.5, 0], ["O", "1h", 0.5, 0.5, 0.5], ["O", "2m", 0, 0.2378, 0], ["O", "2n", 0, 0.2631, 0.5], ["O", "2q", 0, 0, 0.2557], ["O", "2r", 0, 0.5, 0.2841], ["O", "4v", 0.5, 0.251, 0.2507]], "relaxed_in": "r²SCAN+U (U = 2.5 eV on Fe)", "starting_structure": "a calculated one from the Materials Project"}, "ground_state": {"method": "r²SCAN+U", "program": "dft", "energy_above_hull_meV_per_atom": 86}, "notes_on_the_results": {"notes": ["By their coarse meshes of k-points, the list's energies can be several meV off.", "The lowest calculated mixture of competing phases rests on the fitted energy of Fe, with which that metal's compounds are usually off by 0.1 eV for each of its atoms, and seldom by over 0.3. Alloys and other metal-rich compounds of Fe are left out in r²SCAN+U, and one of them might lower the mixture.", "Spins are opposed in all of the Fe–Fe pairs at 4.19 Å. The spins form alternating (101) layers, 3.8 Å apart. The pairs that O bridges at over 140° are Fe–O–Fe at 4.19 Å (180°), all opposed.", "This is the lowest state found from 13 collinear starts. The list's distances and energies, per Fe, are from rougher runs with fewer k-points, on the structure relaxed from parallel spins. With the two compared states relaxed and with the full k-points, this state lies 7.2 meV per Fe below parallel spins. The list leaves out further states, from 0.0 up.", "The electrons with a U may settle in several states, and this is the lowest that a search found in this cell. The orbitals with a U have less symmetry than the starting structure, and the atoms were free to follow."]}}